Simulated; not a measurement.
{"film": "amorphous Na₂Si₂O₅", "gas": "He", "method": "Plane-wave PAW DFT in VASP 6.6.1, at Γ, in fixed periodic cells with one neutral molecule or atom of the gas. The learned potential PET-MAD-S 1.6, with D3, proposed the sites and paths, and chose the optimiser's steps. Any structure here was then relaxed on r²SCAN+rVV10's own forces, with a cutoff of 400 eV and VASP's standard PAW datasets for most non-metals. Those settings also gave the vibrations, and leave multiple bonds such as N₂'s about 1% too long. Energies are single points at those structures, with more accurate datasets and a cutoff of 600 eV, in r²SCAN+rVV10, rev-vdW-DF2, PBE0-D3(BJ) and r²SCAN. The last lacks long-range dispersion, and any of them may prefer another site or path than the first's. Spin is assumed to be absent. Energies have no zero-point or thermal term, unless they say so.", "cells": "The film is modelled by 6 periodic cells, with no surface, which were chosen from 8 for a low energy, a wide gap and few dangling bonds. First the learned potential PET-MAD-S 1.6 quenched them from the melt at a median of about 70 K/ps, with springs to keep hot anions from pairing. r²SCAN, in an earlier build of our DFT code, then aged each by keeping whichever of over 100 local disturbances lowered it, and r²SCAN+rVV10 relaxed it to zero stress. This case tried 5 of them, with their atoms relaxed again in VASP.", "check_against_measurements": "This case has no verdict of its own. r²SCAN+rVV10's medians, with zero-point energy, were compared with measurements by marks that were set beforehand. Plain, melt-quenched amorphous SiO₂ passes, against silica glass. For He, Ne, H₂, O₂, Ar and N₂ the barriers to diffusion are off by 0.11 eV (14%) on average, and the permeabilities, at 200 to 1,000 °C, by a factor of 5. With Kr too, the permeabilities' activation energies are off by 0.16 eV (19%). Ar's barriers are too high, and O₂'s and N₂'s too low. SiO₂ of ordinary density that was built by bond switching is too open: its permeabilities are about 30 times too high, and their activation energies just miss their mark of 25%. A looser set of four barriers to diffusion, whose real films may differ from these cells, is off by 44%, and misses its mark of 35%. He's in amorphous ZrSiO₄ is within 1%, and water's is too low by under 10% in SiO₂ and by about a quarter in porous SiCOH, but H₂'s in hydrogenated carbon is six times too high. Against membranes that probably have pores or defects, with no mark, the activation energies of He and H₂ in SiC:H are six to eight times too high, and in the most methylated SiCOH, He's is about 20% too high and CO₂'s a third of the measured one. So a deposited film may pass a gas far more easily than these cells do.", "known_errors": "These are of the barrier to permeation in r²SCAN+rVV10, with percentages of the values' mean size. A case's cells scatter by 0.42 eV (37%) on average, as a standard deviation, so a median of five is itself rough. In cells of 22 films, nearly all of light elements, eight k-points or single points in a second code (our DFT code) each moved it by under 0.01 eV (under 1%) on average. Relaxing at the final settings moved it by 0.02 eV (1%), mostly through one cell that fell by a fifth. In the learned potential, eight copies of the cell with one molecule lowered it by 0.04 eV (3%) on average, and by up to 0.12 eV, in the 20 that converged. A harder search from another seed gave the same value, to 0.03 eV, in 24 of 28 cells, a lower one in two, a higher one in one, and no path in one. ", "film_alone": {"atoms_in_a_cell": {"Na": 24, "O": 60, "Si": 24}, "density_g_per_cm3": 2.49, "median_gap_at_Γ_eV": {"r²SCAN+rVV10": 4.05, "rev-vdW-DF2": 3.43, "PBE0-D3(BJ)": 6.0, "r²SCAN": 4.17}}, "definitions": "A cell's path is the lowest that was found on which the gas can go on without end, in any one direction, through the periodic film. A window is a narrow place between two voids, and a top is a maximum of the energy along a path. The barrier to permeation is the highest top's energy minus the free gas's, and is negative where the whole path lies below that. The barrier to diffusion is that top's energy minus the cell's lowest site's, for a gas that has come to equilibrium among the sites. The gas has to stay whole, with no new covalent bond, though it may bind to a metal's ion, and H₂O, NH₃, HF and H₂ to any cation. Nothing here includes pinholes, cracks, grain boundaries, pores wider than a cell or transport after a reaction, any of which can carry far more in a real film. The potential searched the windows, dropping any hop in which the gas reacts, and it alone shows that a path joins up. DFT converged those of its tops that could be the highest, and their rivals, and then relaxed to both sides of the highest. A ring is a loop of the film's bonds at that top. The gas is followed in straight lines from the top to the minima on both sides, and may cross the smallest ring well before or after the top, which counts only if that ring is still whole. A larger ring is also named if one was found around the gas at the top. A top's lowest vibration is taken for the one along the path, and is left out. The gas's vibrations are harmonic, with the film held. One whose force constant is negative or under 0.05 eV/Å² is listed as soft, and is raised to that wherever it's used. The film's strain energy is that of its atoms as they stand, with the gas taken away, minus the relaxed film's. Two of the film's atoms count as bonded up to 0.33 Å beyond their covalent radii's sum, but not a metal to a metal, Si or Ge, nor two cations that only share an edge. A bond is listed as broken or made only if their distance also changes by more than 0.5 Å.", "cells_with_a_value": 5, "median_barrier_to_permeation_eV": {"r²SCAN+rVV10": 0.58, "rev-vdW-DF2": 0.67, "PBE0-D3(BJ)": 0.57, "r²SCAN": 0.63}, "methods_with_dispersion_agree_on_that": {"on_the_sign": true, "spread_eV": 0.1, "as_a_percent_of_r²SCAN+rVV10's": 17}, "median_barrier_to_diffusion_eV": {"r²SCAN+rVV10": 0.61, "rev-vdW-DF2": 0.68, "PBE0-D3(BJ)": 0.61, "r²SCAN": 0.61}, "r²SCAN+rVV10's_medians_with_the_gas's_zero-point_energy_eV": {"permeation": 0.63, "diffusion": 0.64}, "rough_permeability": {"about": "By transition-state theory at each cell's highest top alone: (kT/h) × (q_top/q_gas) × exp(−E/kT) × L²/(3V) ÷ RT. E is the barrier to permeation with no zero-point energy, L the path's repeat and V the cell's volume. q_top is the partition function of the gas's vibrations there, less the lowest, and q_gas the free ideal gas's in a unit volume, both from the bottoms of their wells. Every method takes r²SCAN+rVV10's vibrations. For a dilute gas, the flux through a film is this times the difference in pressure, divided by the thickness. It leaves out other paths and tops, tunnelling, the film's own motion and any change in the film on heating. It's therefore uncertain by a power of ten at best, and by many where the barrier is high, the film is cold or the cells differ.", "median_log10_of_mol_per_m_s_Pa": {"25 °C": {"r²SCAN+rVV10": -23.0, "rev-vdW-DF2": -24.5, "PBE0-D3(BJ)": -22.8, "r²SCAN": -23.8}, "200 °C": {"r²SCAN+rVV10": -19.2, "rev-vdW-DF2": -20.1, "PBE0-D3(BJ)": -19.1, "r²SCAN": -19.7}, "400 °C": {"r²SCAN+rVV10": -17.2, "rev-vdW-DF2": -17.9, "PBE0-D3(BJ)": -17.1, "r²SCAN": -17.6}}, "r²SCAN+rVV10's_in_each_cell": {"25 °C": [-24.2, -19.5, -25.0, -20.3, -23.0], "200 °C": [-20.0, -17.1, -20.7, -17.6, -19.2], "400 °C": [-17.9, -16.0, -18.5, -16.2, -17.2]}}, "by_cell": {"cell 1": {"search": "The potential tried 74 windows and relaxed 40 hops among 33 sites, in 20,582 force calls. The path repeats after 18.7 Å. DFT was run at 1 of its 7 tops, and at 3 of rival paths.", "highest_top": {"energy_above_the_free_gas_eV": {"r²SCAN+rVV10": 0.63, "rev-vdW-DF2": 0.74, "PBE0-D3(BJ)": 0.65, "r²SCAN": 0.68}, "r²SCAN+rVV10": {"it_is": "the highest of a few structures that were relaxed across the path, as no saddle converged near the proposed one", "zero-point_energy_above_the_free_gas's_eV": 0.06, "gas's_wavenumbers_per_cm": [390, 560], "nearest_contacts_Å": "He···Na 2.01, He···O 2.17, He···O 2.43, He···O 2.45, He···Si 2.50, He···O 2.52", "gas's_Bader_charge": -0.02, "from_its_centre_to_the_untouched_film's_nearest_atom_Å": 1.51, "film's_largest_move_Å": "Na 0.69", "film's_strain_energy_eV": 0.25, "film's_bonds_changed": "none", "film's_atoms_within_4_Å_of_that_centre": "Na 1.05 1.03 -1.37; O 0.15 -1.96 0.91; O -1.89 1.04 1.11; O 0.54 2.18 0.97; Si -1.02 2.25 0.41; O 0.16 -0.90 -2.34; O -1.09 2.07 -1.17; O 2.25 -1.44 -0.63; Si 1.31 -2.57 -0.02; Na -1.86 0.23 -2.53; O -1.53 -0.97 2.74; Si -0.72 -2.32 2.24; Si -2.62 0.10 2.17; Si -0.17 -2.42 -2.45; Na 0.83 1.36 3.21; O 0.56 -3.36 -1.25; O 3.17 0.62 -1.96; Si 3.39 -0.90 -1.66; O -1.78 -2.78 -2.22"}}, "barrier_to_diffusion_eV": {"r²SCAN+rVV10": 0.61, "rev-vdW-DF2": 0.69, "PBE0-D3(BJ)": 0.63, "r²SCAN": 0.62}, "the_step_across_that_top_in_r²SCAN+rVV10": {"gas's_move_Å": 5.0, "film's_largest_move_Å": 0.2, "smallest_ring_found_that_the_gas_passes_through": "NaSi₅O₆", "top_above_the_minima_on_its_two_sides,_at_the_relaxations'_settings_eV": [0.43, 0.6]}}, "cell 2": {"search": "The potential tried 72 windows and relaxed 23 hops among 22 sites, in 10,383 force calls. The path repeats after 10.6 Å. DFT was run at 4 of its 5 tops, and at 4 of rival paths.", "highest_top": {"energy_above_the_free_gas_eV": {"r²SCAN+rVV10": 0.34, "rev-vdW-DF2": 0.39, "PBE0-D3(BJ)": 0.34, "r²SCAN": 0.39}, "r²SCAN+rVV10": {"it_is": "a converged saddle", "zero-point_energy_above_the_free_gas's_eV": 0.04, "gas's_wavenumbers_per_cm": [270, 450], "nearest_contacts_Å": "He···O 2.36, He···O 2.40, He···O 2.43, He···O 2.59, He···Na 2.73, He···Si 2.84", "gas's_Bader_charge": -0.02, "from_its_centre_to_the_untouched_film's_nearest_atom_Å": 1.22, "film's_largest_move_Å": "Na 2.01", "film's_strain_energy_eV": 0.15, "part_of_that_which_stays_once_the_film_is_relaxed_without_the_gas_eV": 0.1, "film's_bonds_changed": {"broken": {"Na–O": 5}, "made": {"Na–O": 4}}, "film's_atoms_within_4_Å_of_that_centre": "O -0.26 1.02 -2.11; O 0.14 -0.37 2.37; O 0.92 -2.17 0.60; O -1.05 2.36 0.13; Na -2.48 -0.80 -0.81; Si -1.37 2.07 -1.39; Si 0.24 -1.98 2.06; Si 0.67 -2.69 -0.94; O -0.82 -2.49 -1.44; Na 1.00 2.66 0.95; O 2.86 0.38 -1.41; O 1.76 -1.97 -1.91; O -1.38 -2.38 1.91; O -2.82 1.45 -1.68; Si 0.80 1.45 -3.27; Si 2.55 -0.75 -2.60; Na -1.19 -1.12 -3.35; Si 0.78 0.32 3.69; O 1.55 0.06 -3.69"}}, "barrier_to_diffusion_eV": {"r²SCAN+rVV10": 0.36, "rev-vdW-DF2": 0.4, "PBE0-D3(BJ)": 0.36, "r²SCAN": 0.35}, "the_step_across_that_top_in_r²SCAN+rVV10": {"gas's_move_Å": 3.4, "film's_largest_move_Å": 0.1, "smallest_ring_found_that_the_gas_passes_through": "Na₂Si₅O₇", "top_above_the_minima_on_its_two_sides,_at_the_relaxations'_settings_eV": [0.07, 0.18]}}, "cell 3": {"search": "The potential tried 74 windows and relaxed 61 hops among 36 sites, in 30,045 force calls. The path repeats after 11.1 Å. DFT was run at 2 of its 3 tops, and at 8 of rival paths.", "highest_top": {"energy_above_the_free_gas_eV": {"r²SCAN+rVV10": 0.66, "rev-vdW-DF2": 0.67, "PBE0-D3(BJ)": 0.63, "r²SCAN": 0.71}, "r²SCAN+rVV10": {"it_is": "a converged saddle", "zero-point_energy_above_the_free_gas's_eV": 0.05, "gas's_wavenumbers_per_cm": [370, 470], "nearest_contacts_Å": "He···Na 2.22, He···O 2.26, He···O 2.31, He···O 2.34, He···Si 2.75, He···O 2.82", "gas's_Bader_charge": -0.03, "from_its_centre_to_the_untouched_film's_nearest_atom_Å": 1.56, "film's_largest_move_Å": "O 0.74", "film's_strain_energy_eV": 0.31, "film's_bonds_changed": {"broken": {"Na–O": 3}, "made": {"Na–O": 1}}, "film's_atoms_within_4_Å_of_that_centre": "Na -1.29 1.60 -0.83; O 0.19 -0.52 -2.20; O -1.61 -0.33 1.63; O 1.88 0.73 1.18; Si 2.75 0.02 -0.02; O 2.31 0.75 -1.43; Na -2.13 -1.85 0.10; O -1.13 2.24 1.37; O -2.34 -0.18 -1.66; Si 1.24 0.61 -2.65; Si -1.35 0.97 2.49; Si -1.36 -0.93 -2.66; O 2.73 -1.55 -0.10; Si 1.55 0.21 2.73; Na -0.49 -2.13 2.51; O 0.16 0.96 3.24; Na 1.15 -2.79 -1.73; O 0.54 2.06 -2.80; O 1.55 -1.33 2.90; O -1.23 -2.57 -2.22; O -0.87 -3.57 0.83"}}, "barrier_to_diffusion_eV": {"r²SCAN+rVV10": 0.68, "rev-vdW-DF2": 0.68, "PBE0-D3(BJ)": 0.65, "r²SCAN": 0.68}, "the_step_across_that_top_in_r²SCAN+rVV10": {"gas's_move_Å": 4.6, "film's_largest_move_Å": 0.4, "smallest_ring_found_that_the_gas_passes_through": "Na₂Si₄O₆", "top_above_the_minima_on_its_two_sides,_at_the_relaxations'_settings_eV": [0.59, 0.46]}}, "cell 4": {"search": "The potential tried 74 windows and relaxed 31 hops among 26 sites, in 15,378 force calls. The path repeats after 16.6 Å. DFT was run at 3 of its 5 tops, and at 4 of rival paths.", "highest_top": {"energy_above_the_free_gas_eV": {"r²SCAN+rVV10": 0.41, "rev-vdW-DF2": 0.48, "PBE0-D3(BJ)": 0.4, "r²SCAN": 0.45}, "r²SCAN+rVV10": {"it_is": "a converged saddle", "zero-point_energy_above_the_free_gas's_eV": 0.05, "gas's_wavenumbers_per_cm": [290, 540], "nearest_contacts_Å": "He···Na 2.12, He···O 2.20, He···O 2.26, He···O 2.54, He···O 2.60, He···Na 2.86", "gas's_Bader_charge": -0.02, "from_its_centre_to_the_untouched_film's_nearest_atom_Å": 1.96, "film's_largest_move_Å": "Na 0.21", "film's_strain_energy_eV": 0.11, "film's_bonds_changed": "none", "film's_atoms_within_4_Å_of_that_centre": "Na 1.51 -1.43 0.40; O -1.25 0.17 -1.81; O 1.13 0.15 1.96; O -0.28 2.50 0.34; O -0.25 -2.23 -1.33; Na -1.36 -0.26 2.50; Si -0.84 -1.25 -2.54; Na -2.97 0.23 -0.19; O -2.48 1.48 1.59; Si -1.63 2.75 1.23; Si 1.21 3.20 0.48; Si -1.74 1.49 -2.64; O 2.46 2.60 -0.26; Si 1.05 0.46 3.51; O -0.46 2.52 -2.81; O -2.71 2.19 -1.52; O 0.17 -1.03 -3.72; O -3.29 -2.04 -0.63; Na 3.37 1.17 1.80"}}, "barrier_to_diffusion_eV": {"r²SCAN+rVV10": 0.44, "rev-vdW-DF2": 0.51, "PBE0-D3(BJ)": 0.45, "r²SCAN": 0.45}, "the_step_across_that_top_in_r²SCAN+rVV10": {"gas's_move_Å": 5.0, "film's_largest_move_Å": 0.1, "smallest_ring_found_that_the_gas_passes_through": "Na₃SiO₄", "larger_ring_found_around_the_gas_at_the_top": "Na₃Si₂O₅", "top_above_the_minima_on_its_two_sides,_at_the_relaxations'_settings_eV": [0.44, 0.41]}}, "cell 5": {"search": "The potential tried 74 windows and relaxed 56 hops among 31 sites, in 29,682 force calls. The path repeats after 19.8 Å. DFT was run at 4 of its 7 tops, and at 2 of rival paths.", "highest_top": {"energy_above_the_free_gas_eV": {"r²SCAN+rVV10": 0.58, "rev-vdW-DF2": 0.67, "PBE0-D3(BJ)": 0.57, "r²SCAN": 0.63}, "r²SCAN+rVV10": {"it_is": "a converged saddle", "zero-point_energy_above_the_free_gas's_eV": 0.05, "gas's_wavenumbers_per_cm": [210, 630], "nearest_contacts_Å": "He···Na 1.92, He···O 2.20, He···O 2.54, He···Si 2.63, He···Na 2.67, He···O 2.71", "gas's_Bader_charge": -0.02, "from_its_centre_to_the_untouched_film's_nearest_atom_Å": 1.21, "film's_largest_move_Å": "Na 0.78", "film's_strain_energy_eV": 0.26, "film's_bonds_changed": {"broken": {"Na–O": 1}}, "film's_atoms_within_4_Å_of_that_centre": "Na 1.85 0.50 -0.07; O -2.06 -0.77 -0.04; O 0.69 1.89 1.55; Si -1.34 -2.14 -0.71; Na -1.65 0.48 -2.05; O -0.62 -1.67 -2.05; O 0.15 1.63 -2.38; Na -1.46 1.40 2.18; O -0.50 -2.92 0.39; O 2.34 -0.16 1.96; Na 0.72 -1.87 2.34; O 2.61 -0.43 -1.97; Si 1.77 1.23 2.52; Na 1.53 -2.38 -1.83; Na 0.89 3.33 -0.18; O -0.77 -0.47 3.33; Na 0.72 -0.51 -3.54; Si -3.54 -0.76 0.62; O 3.08 2.13 -1.14; O -3.69 0.76 1.15"}}, "barrier_to_diffusion_eV": {"r²SCAN+rVV10": 0.61, "rev-vdW-DF2": 0.7, "PBE0-D3(BJ)": 0.61, "r²SCAN": 0.61}, "the_step_across_that_top_in_r²SCAN+rVV10": {"gas's_move_Å": 5.0, "film's_largest_move_Å": 0.3, "smallest_ring_found_that_the_gas_passes_through": "Na₄SiO₅", "top_above_the_minima_on_its_two_sides,_at_the_relaxations'_settings_eV": [0.62, 0.13]}}}, "run_times": ["r²SCAN+rVV10 relaxation and vibrations of the free gas, in VASP (1 atoms): 45 s on 16 vCPUs (AMD EPYC).", "single points in r²SCAN+rVV10, then rev-vdW-DF2, then r²SCAN, then PBE0-D3(BJ), in VASP, 16 runs (1 to 109 atoms): 185 to 2,284 s each on 16 vCPUs (AMD EPYC, Intel Xeon).", "r²SCAN+rVV10 relaxation of the film alone, in VASP, 9 runs (108 atoms): 309 to 1,319 s each on 16 vCPUs (AMD EPYC, Intel Xeon).", "the search for sites and paths with the learned potential PET-MAD-S 1.6, 5 runs (109 atoms): 1,449 to 4,492 s each on 16 vCPUs (AMD EPYC, Intel Xeon).", "r²SCAN+rVV10 relaxation of the gas at a site, in VASP, 20 runs (109 atoms): 264 to 1,324 s each on 16 vCPUs (AMD EPYC, Intel Xeon).", "r²SCAN+rVV10 search for the saddle at a top, in VASP, 35 runs (109 atoms): 487 to 3,959 s each on 16 vCPUs (AMD EPYC, Intel Xeon).", "r²SCAN+rVV10 relaxations from both sides of the highest top, in VASP, 5 runs (109 atoms): 1,281 to 2,357 s each on 16 vCPUs (AMD EPYC).", "single points in r²SCAN+rVV10, in VASP, 10 runs (108 atoms): 300 to 586 s each on 16 vCPUs (AMD EPYC, Intel Xeon).", "r²SCAN+rVV10 vibrations of the gas in the held film, in VASP, 10 runs (109 atoms): 442 to 989 s each on 16 vCPUs (AMD EPYC, Intel Xeon)."]}